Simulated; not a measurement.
{"formula": "LaAlO3", "space_group": "Cmcm", "property": "point defect", "of": {"defect": "F on O's site", "site": ["O", "8f", 0, 0.3118, 0.0911]}, "method": {"name": "HSE06 supercell at one k-point, with the atoms held where r²SCAN left them after a search in PBEsol, and corrected for its size", "program": "VASP 6.6.1, with our DFT code for the band gap and the permittivities, and pydefect 0.10.1 for the correction"}, "notes": ["VASP then ran HSE06 on six of the defect's structures and on the perfect cell, with the atoms held. Those are the states that were stable in r²SCAN or might become so, and the hybrid hasn't tested any other charge. The valence-band top is the perfect cell's highest level, moved by r²SCAN's step from its k-point to the true top, and the gap of 6.1 eV is HSE06's by our DFT code.", "Only the nearest neighbours are listed, so longer bonds may be left out.", "The remaining notes are on the crystal's structure and ground state.", "The gap in r²SCAN is typically 20 to 30% too narrow, by our tests."], "caution": "Some of these results are doubtful; see the notes after them.", "values": {"host_band_gap_eV": 6.08, "stable_charges": [1, -1], "further_charges_may_be_stable": true, "transition_levels": [{"charges": "+1/-1", "above_valence_band_eV": 5.3, "below_conduction_band_eV": 0.78}]}, "structure": {"cell": {"a": 12.304, "b": 7.095, "c": 10.177}, "sites": [["La", "4a", 0, 0, 0], ["La", "8e", 0.3292, 0, 0], ["Al", "4c", 0, 0.406, 0.25], ["Al", "8g", 0.1289, 0.7944, 0.25], ["O", "4c", 0, 0.9042, 0.25], ["O", "8f", 0, 0.3118, 0.0911], ["O", "8g", 0.1191, 0.5458, 0.25], ["O", "16h", 0.1773, 0.1565, 0.5936]], "relaxed_in": "r²SCAN", "starting_structure": "a calculated one from the Alexandria database"}, "ground_state": {"method": "r²SCAN", "program": "our DFT code", "energy_above_hull_meV_per_atom": 50, "magnetic_order": "none"}, "notes_on_the_results": {"notes": ["Charges from +1 to −3 were calculated, in a supercell of 90 atoms whose images lie 10.2 Å apart. There, at one mean-value k-point, away from Γ, VASP relaxed 19 defect structures with PBEsol, and then, with r²SCAN, the best at each charge that the defect held. A relaxation stops, often at its first step in the second functional, once it is predicted to gain under 4 meV more in the first or 8 meV in the second, and that gain is counted. One that runs out of steps may have up to 50 meV left. The size correction (after Kumagai and Oba) uses a static permittivity of 10.8 to 15.0 by axis. Of three sites it is on the one that is lowest at a charge of +1, by 0.67 and 0.68 eV in PBEsol. Its other charges were started only there, and on another site its levels may differ. Of the four sites that O has, only three were calculated.", "The study in r²SCAN has these doubts. At a charge of −2 the electron settles on La, whose empty 4f levels r²SCAN puts too low, so that charge's energy and levels aren't settled. Whether a charge more negative than −1 is stable isn't known, since that turns on an energy that this method can't give. The hybrid ran only on its structures, so a level beside a charge of −2 isn't settled here either.", "As the Fermi level rises through the gap, the defect's charge goes from +1 to −1. (+1/−1) lies 5.30 eV above the valence-band top and 0.78 eV below the conduction-band bottom. It takes more than one electron at once (negative U), and there the charge 0 lies 0.33 eV higher.", "Counting from the valence-band top, the study from r²SCAN's energies, in the same gap, has (+1/−1) at 5.23 eV; (−1/−2) at 6.04 eV. Not all of that study's levels are settled.", "At a charge of +1, it has 1 Al at 1.76 Å and 1 La at 2.52 Å, where O had 1 Al at 1.75 Å and 1 La at 2.40 Å. At a charge of −1, it has 3 La at 2.45 Å, 6 O at 2.62 to 2.74 Å and 3 Al at 2.72 to 2.76 Å, where O had 1 Al at 1.75 Å and 1 La at 2.40 Å (of which 1 Al is now 3.12 Å away), and lies 1.4 Å off the site.", "Much of the conduction-band bottom lies on La, whose 4f levels r²SCAN misplaces, so the defect's levels are less sure than usual. Not every starting structure settled in the search for a distortion that traps an electron at a charge of +1, so a lower state at a charge of 0 may have been missed.", "HSE06 often makes so wide a gap too narrow, by a few tenths of an eV or, in the widest, by over 2 eV, so levels may lie further from one edge or both than is given, and one just inside the true gap may be missed.", "The remaining notes are on the crystal's structure and ground state.", "The crystal lies 50 meV per atom above another structure of this formula, a measured one (COD 1521190) in space group R-3c."], "on_the_method": {"known_error": "Twenty donors' levels were 0.13 eV from measured ones on average, but the eight deeper than 0.1 eV were 0.3 off and the worst 1.2."}}, "run_times": {"this_property": ["Our DFT code, r²SCAN single point (30 atoms, 24 k-points): 14 s on 4 vCPUs (AMD EPYC).", "Our DFT code, HSE06 single point with band energies (30 atoms, 18 k-points, bands at 1 k-point): 3.4 min on 16 vCPUs (AMD EPYC).", "Our DFT code, r²SCAN single point with band energies (30 atoms, 48 k-points, bands at 4 k-points): 19 s on 4 vCPUs (AMD EPYC).", "Our DFT code, r²SCAN DFPT Γ-point phonons, permittivity and Born charges with their ground state (30 atoms, 24 k-points, further k-points of its own for the field's response): 66 s on 16 vCPUs (AMD EPYC).", "pydefect, finite-size charge corrections, 30 runs: 2 to 5 s each on 4 vCPUs, summing to 79 s.", "Its runs, timed or not, include those on the perfect crystal, and the semilocal search for the defect's structures."]}}